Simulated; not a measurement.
{"formula": "Co2GaAl", "space_group": "P4/mmm", "property": "phonon-limited electrical resistivity", "method": {"name": "An attempt at harmonic phonons and their coupling to each spin's electrons by linear response in PBEsol, without spin–orbit coupling", "program": "dft", "known_error": "It leaves out magnons and disorder of the spins, and in our tests it gave 0.24 to 0.79 times the measured resistivities of seven magnets that are ordered at 300 K, and Fe's current a polarisation of 21%, against 77% measured in a film (arXiv:2412.20531)."}, "notes": ["It's in PBEsol since we don't run r²SCAN's linear response on magnets.", "The remaining notes are on the crystal's structure and ground state.", "r²SCAN can give a metal moments that are too large, or that the real one lacks, and can choose the wrong order."], "structure": {"cell": {"a": 2.868, "c": 5.591}, "sites": [["Co", "2g", 0, 0, 0.2491], ["Ga", "1c", 0.5, 0.5, 0], ["Al", "1d", 0.5, 0.5, 0.5]], "relaxed_in": "r²SCAN", "starting_structure": "a calculated one from the Materials Project"}, "values": {"resistivity_300K_microohm_cm": null}, "ground_state": {"method": "r²SCAN", "program": "dft", "energy_above_hull_meV_per_atom": 0, "magnetic_order": "antiferromagnetic"}, "notes_on_the_results": {"notes": ["No value is given. PBEsol loses its moments, so the response would be of another state than the ground state's. Either state may be the real one."]}, "run_times": {"this_property": ["PBEsol single point (4 atoms, 192 k-points, spin-polarised): 9 s on 4 vCPUs (Intel Xeon).", "PBEsol relaxation, 2 runs (4 atoms): 21 s (4,624 k-points, 4 steps) and 26 s (810 k-points, spin-polarised, 7 steps) on 4 vCPUs (Intel Xeon).", "PBEsol relaxation (4 atoms, 4,624 k-points, spin-polarised, 2 steps): 18 s on 16 vCPUs (Intel Xeon).", "Together these used 8.5 vCPU-minutes."]}}